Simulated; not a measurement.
{"formula": "Ba3Pb2(BO3)3Cl", "space_group": "C222_1", "property": "piezoelectric response", "method": {"name": "r²SCAN, from the Berry phases and stresses of strained cells, the Born charges and the vibrations at Γ, at 0 K", "program": "dft", "known_error": "In our tests of r²SCAN on three crystals like wurtzite, d₃₃ was 2 to 20% from the measured one, and a soft crystal's coefficients, or those whose electrons' and atoms' parts largely cancel, can be much further off."}, "notes": ["The coefficients are the independent ones of one domain, in Voigt's notation, with x along a and y in the plane of a and b. e is for a held strain, and d for a free crystal. Both change sign in the inverted crystal.", "The values leave out spin–orbit coupling.", "The remaining notes are on the crystal's structure and ground state.", "The gap in r²SCAN is typically 20 to 30% too narrow, by our tests.", "With spin–orbit coupling a gap in r²SCAN is usually too narrow, so it needn't be nearer the real one than the gap without."], "values": {"largest_longitudinal_e_C_per_m2": 0.07, "largest_longitudinal_d_pC_per_N": 0.9, "largest_shear_d_pC_per_N": 5.6, "size_of_hydrostatic_d_pC_per_N": 0.0, "largest_longitudinal_g_mV_m_per_N": 7.1, "largest_thickness_coupling_k2_percent": 0.0, "largest_shear_thickness_coupling_k2_percent": 0.5, "largest_clamped_film_e31f_C_per_m2": 0.17, "largest_harvesting_figure_GPa": 0.25, "e_C_per_m2": {"e14": 0.16, "e25": 0.13, "e36": -0.12}, "d_pC_per_N": {"d14": 5.6, "d25": 4.3, "d36": -5.1}, "elastic_constants_GPa": {"C11": 90.5, "C12": 33.0, "C13": 46.0, "C22": 72.3, "C23": 45.4, "C33": 85.8, "C44": 28.4, "C55": 31.7, "C66": 23.5}}, "structure": {"cell": {"a": 10.508, "b": 14.358, "c": 7.968}, "sites": [["Ba", "4a", 0.2347, 0, 0], ["Ba", "4b", 0, 0.3484, 0.25], ["Ba", "4b", 0, 0.6437, 0.25], ["Pb", "8c", 0.1468, 0.1206, 0.4227], ["B", "4a", 0.6241, 0, 0], ["B", "8c", 0.2093, 0.2166, 0.0429], ["O", "4a", 0.493, 0, 0], ["O", "8c", 0.1331, 0.1623, 0.1448], ["O", "8c", 0.163, 0.3016, 0.9888], ["O", "8c", 0.1714, 0.3129, 0.4953], ["O", "8c", 0.1883, 0.4917, 0.8482], ["Cl", "4b", 0, 0.9421, 0.25]], "relaxed_in": "r²SCAN", "starting_structure": "a measured one from the Crystallography Open Database"}, "ground_state": {"method": "r²SCAN", "program": "dft", "energy_above_hull_meV_per_atom": 0, "magnetic_order": "none"}, "notes_on_the_results": {"notes": ["The longitudinal e is largest in size along (x, y, z) = (0.58, 0.58, 0.58), at +0.07 C/m². Of that, −0.15 comes from the electrons with the atoms held, and +0.22 from the atoms' shifts.", "A plate's most nearly longitudinal thickness vibration has a coupling k² of under 0.1%, however the plate is cut. A shear thickness vibration's k² is up to 0.5%, with the normal along (x, y, z) = (0.74, 0.68, 0.00). Its motion is along (x, y, z) = (0.00, 0.00, 1.00), with an e of 0.15 C/m² in size and a stiffness at zero field of 30.2 GPa. The static permittivity along that normal is 15.6.", "In a film that its substrate holds in the plane, the transverse coefficient e₃₁,f, which is the charge on its faces for a stretch in the plane, is up to 0.17 C/m² in size, with the film's normal along (x, y, z) = (0.52, 0.42, 0.74). With that normal, e₃₁,f is −0.17 C/m² for a stretch along (x, y, z) = (−0.48, −0.58, 0.66), against +0.06 for one across that. Of the −0.17, +0.06 comes from the electrons with the atoms held, and −0.23 from the atoms' shifts. The harvesting figure e₃₁,f²/ε is up to 0.25 GPa, with the normal along (x, y, z) = (0.58, 0.34, 0.74), where the film's relative permittivity is 13.2.", "In size, the largest longitudinal d is 0.9 pC/N, along (x, y, z) = (0.58, 0.58, 0.58). The largest voltage coefficient g of a plate with electrodes on its faces, which is d over the free crystal's permittivity, both along its normal, is 7.1 mV m/N, along (x, y, z) = (0.60, 0.52, 0.61). The largest shear coefficient of any cut is 5.6 pC/N in size, with the field along a, and the shear in the plane normal to the field. The crystal isn't polar, so an equal pressure on all sides gives no polarisation."]}, "run_times": {"this_property": ["r²SCAN DFPT Γ-point phonons, permittivity and Born charges with their ground state (36 atoms, 3×3×3 k-mesh, further k-points of its own for the field's response): 3.0 min on 16 vCPUs (Intel Xeon).", "r²SCAN single point with Berry-phase polarisation (36 atoms, 36 k-points): 1.7 min on 4 vCPUs (Intel Xeon).", "r²SCAN single point with Berry-phase polarisation, 6 runs (36 atoms, 36 k-points): 18 to 38 s each on 16 vCPUs (Intel Xeon), summing to 2.7 min.", "Together these used 98 vCPU-minutes."]}}